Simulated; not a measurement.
{"formula": "LaAgSb2", "space_group": "P4/nmm", "property": "the bulk modulus, at the volume where the RPA's energy is least", "method": {"name": "the RPA on the bulk modulus, starting from the crystal as relaxed in r²SCAN+rVV10", "program": "VASP 6.6.1; our DFT code", "by_quantity": ["bulk modulus: RPA"], "in_general": "Exact exchange plus correlation in the random-phase approximation (RPA), on r²SCAN's orbitals (usually PBEsol's with Na), at five volumes, without vibrations. The ground state's method gives the curve's shape. Against measurements listed by Goldzak et al. (2022) and Levämäki et al. (2014), it missed on average by 2% for seven simple insulators, 4% for ten nonmagnetic transition metals and 7% for five soft metals. r²SCAN missed by 3, 8 and 6%. VASP gives the exchange and correlation energies, or our DFT code for a soft metal, and the other repeats them only in a separate check. Our own scripts choose the cells, combine and extrapolate the runs, and fit the curve.", "caveats": ["The error is judged from the energies' scatter and their changes with the settings, and from the error of the volume, on which a modulus depends steeply. It leaves out the RPA's own error."]}, "notes": ["The exact exchange has a correction for the frozen outer core of Sb, from separate runs with and without those shells in the valence.", "The error is judged from the energies' scatter and their changes with the settings, and from the error of the volume, on which a modulus depends steeply. It leaves out the RPA's own error. The calculations went as far as 72 k-points, with reduced cutoffs on the finest mesh."], "values": {"bulk_modulus_by_the_RPA_in_GPa": 71}, "structure": {"origin_choice": 2, "cell": {"a": 4.388, "c": 10.976}, "sites": [["La", "2c", 0.25, 0.25, 0.2612], ["Ag", "2a", 0.75, 0.25, 0], ["Sb", "2b", 0.75, 0.25, 0.5], ["Sb", "2c", 0.25, 0.25, 0.832]], "relaxed_in": "r²SCAN+rVV10", "starting_structure": "a calculated one from the Materials Project"}, "notes_on_the_results": {"notes": ["VASP calculated the energy by the RPA, with exact exchange, on r²SCAN's orbitals, at 21.62, 23.90, 26.41, 29.19 and 32.26 Å³ per atom. The cell's shape changes as it does under a slight pressure in r²SCAN+rVV10. At each volume, r²SCAN+rVV10 relaxed the atoms.", "Bulk modulus by the RPA: 71 ± 6 GPa, at zero pressure and without vibrations. That is at 25.94 Å³ per atom, where its energy is least.", "From the same cells r²SCAN+rVV10 gives 68 GPa, at its own 26.41 Å³ per atom, and 73 at the RPA's volume. The two methods' own moduli differ by no more than the error, so this doesn't settle which is the larger.", "At those volumes the RPA's energy lies 214, 37, 0, 69 and 228 meV per atom above the lowest of them, and r²SCAN+rVV10's figures are 261, 61, 0, 51 and 190.", "r²SCAN+rVV10's curve is scaled and tilted to fit the RPA's energies, which scatter about it by 1.2 meV per atom. The symmetry is kept, so nothing here tests whether the crystal is stable."], "on_the_method": {"uncertainty_of_the_calculation": {"bulk modulus": "5.9 GPa"}}}, "run_times": {"this_calculation": ["Our DFT code, r²SCAN+rVV10 relaxation in a fixed cell, 7 runs (8 atoms, 384 k-points): from 8 s (4 steps) to 18 s (2 steps) on 16 vCPUs, summing to 83 s."]}}